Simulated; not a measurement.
{"material": "P6/mmm SrAg₅(0001) on P6₃/mmc Ho(0001)", "family": "joints between two conductors", "design": {"substrate": "Ho", "film": "SrAg5", "fit": 1}, "method": "One abrupt interface between two stoichiometric slabs in vacuum, at 0 K, with the film strained to the substrate. Indices are on the axes of each space group's standard setting. Each crystal was relaxed beforehand in r²SCAN+rVV10 in VASP. The learned potential PET-MAD ranked its faces and endings, and with D3 chose the arrangement, and but for magnetic metals and some other magnets set the film's thinning and inner displacements and each slab's far face, which DFT holds as they are. r²SCAN+rVV10 in our DFT code (PAW, 480 eV, dipole correction) relaxed up to 6 Å on each side of the interface, and the same atoms of each slab alone, for up to three pairs of endings. The values are those of the pair with the highest work of separation less the cost of its two cuts, which is the potential's less what the bare slabs gain in DFT.", "check_against_measurements": {"summary": "The works were compared with published values for 30 pairs. The 6 pairs of solid elements, whose values rest on estimated surface energies, were 0.27 J/m² off (root mean square), but the 24 of a metal on a carbide, nitride or boride, mostly measured as liquid drops and then raised by 28% (the median by which the solid metals' calculated surface energies exceed their liquids' measured surface tensions), were 1.3 J/m² too high on average, and their differences hardly beat predicting none (1.15 against 1.26 J/m²). The work functions of 41 faces, nearly all of elements, were 0.31 eV off, and 0.11 eV too low on average. Works between other compounds, and the distance, are unchecked. About a fifth of the library was added after this comparison: most of its magnets, ordered alloys and semimetals, every crystal of over 24 atoms, and those with Pr, Nd or a noble gas.", "properties": {"work of separation": {"bar": "missed, with an error in a change of 1.18 J/m², against a bar of 0.45 and 1.44 for predicting no change", "least_change_taken_as_resolved": "1.45 J/m²"}, "contact potential": {"bar": "missed, with an error in a change of 0.41 eV, against a bar of 0.30 and 0.82 for predicting no change", "least_change_taken_as_resolved": "0.45 eV"}}}, "known_limit": "Where our DFT code holds a lanthanide's 4f shell in the core, it uses pslibrary's PAW files with an added f projector. That projector was set by agreement with VASP, so a repeat in VASP isn't wholly independent.", "warnings": ["The 4f electrons of Ho are held in the core, as for a trivalent atom, by pslibrary's PAW files with an added f projector that was set by agreement with VASP.", "Nothing tests how far the two crystals would react in time, or whether this interface could be grown. Other faces, endings or oxygen contents can give very different values."], "substrate": {"formula": "Ho", "space_group": "P6_3/mmc", "lattice_lengths_A": [3.595, 3.595, 5.544], "face": "(0001)", "cells_in_the_ending": 1, "outer_planes_before_relaxing": "Ho, Ho at 2.8 Å", "bare_work_function_eV": 3.36}, "film": {"formula": "SrAg5", "space_group": "P6/mmm", "lattice_lengths_A": [5.697, 5.697, 4.548], "face": "(0001)", "cells_in_the_ending": 1, "outer_planes_before_relaxing": "Ag₃, SrAg₂ at 2.3 Å", "on_the_relaxed_bare_face": "each element's outermost atom lies at a depth of 0.0 Å for Ag and 2.1 Å for Sr", "note": "The lattice lengths are the unstrained crystal's, and the bare levels the strained film's.", "bare_work_function_eV": 4.27}, "fit": "3 cells of SrAg₅(0001) on 7 of Ho(0001), with [01-10] along [5-4-10], in 78.3 Å² and 89 atoms; the film is strained by −3.6% and −3.6% in the plane and +3.1% along its normal", "values": {"work_of_separation_J_per_m2": 2.36, "shortest_distance_across_A": 2.86, "contact_potential_eV": 0.91}, "standard_errors": {}, "definitions": {"work_of_separation_J_per_m2": "The energy to part the interface into two relaxed slabs, with the film still strained.", "shortest_distance_across_A": "The shortest distance between an atom of the substrate and one of the film.", "contact_potential_eV": "The film's work function less the substrate's, on the bare faces that join."}, "search": ["the learned potential PET-MAD, with D3's dispersion, relaxed 32 placings of 2 pairs of endings, and has a work of separation of 2.38 J/m² for this one", "Ho ends, before relaxing and in one cell of its face, in Ho, Ho at 2.8 Å", "SrAg₅ ends, before relaxing and in one cell of its face, in Ag₃, SrAg₂ at 2.3 Å", "the potential has no spin, and was given Y in place of Ho"], "other_endings": ["in the same DFT with SrAg₅ ending in SrAg₂, Ag₃ at 2.3 Å, which ranks 0.27 J/m² behind: contact potential +0.41 eV and work of separation 2.10 J/m², with a bare work function of 3.77 eV for SrAg₅ and Ag–Ho nearest across (its joined cell's furthest atom, of Sr, moved 0.48 Å)"], "bonding": "shortest distance across 2.86 Å (Ag–Ho, the film's atom first); contacts within 1.17 times their covalent radii and 0.7 Å of both atoms' shortest: Ag–Ho 23.0 per nm² at 2.86–3.55 Å", "structure": {"cell_A": [[-1.797, 9.339, 0.0], [-7.189, -6.226, 0.0], [0.0, 0.0, 40.32]], "symbols": "Ho Ho Ho Ho Ho Ho Ho Ho Ho Ho Ho Ho Ho Ho Ho Ho Ho Ho Ho Ho Ho Ho Ho Ho Ho Ho Ho Ho Ho Ho Ho Ho Ho Ho Ho Sr Ag Ag Ag Ag Ag Sr Ag Ag Ag Ag Ag Sr Ag Ag Ag Ag Ag Sr Ag Ag Ag Ag Ag Sr Ag Ag Ag Ag Ag Sr Ag Ag Ag Ag Ag Sr Ag Ag Ag Ag Ag Sr Ag Ag Ag Ag Ag Sr Ag Ag Ag Ag Ag", "substrate_atoms": 35, "positions_from_the_learned_potential_A": [[-3.59, -2.09, 7.33], [-5.39, -1.04, 10.08], [-3.59, -2.08, 12.96], [-5.43, -1.08, 15.83], [-3.59, -2.06, 18.63], [-5.39, 1.02, 7.33], [-7.19, 2.07, 10.08], [-5.39, 1.04, 12.96], [-7.18, 2.13, 15.8], [-5.43, 0.98, 18.52], [-1.8, 1.02, 7.33], [-3.59, 2.07, 10.08], [-1.8, 1.04, 12.96], [-3.56, 2.07, 15.81], [-1.84, 0.99, 18.74], [-3.59, 4.14, 7.33], [-5.39, 5.19, 10.08], [-3.59, 4.15, 12.96], [-5.4, 5.17, 15.87], [-3.58, 4.14, 18.62], [-7.19, 4.14, 7.33], [-7.19, -4.15, 10.08], [-7.19, 4.15, 12.96], [-7.18, -4.15, 15.94], [-7.09, 4.13, 18.89], [-7.19, -2.09, 7.33], [-1.8, 5.19, 10.08], [-7.19, -2.08, 12.96], [-1.76, 5.18, 15.87], [-7.27, -2.03, 18.96], [-1.8, 7.25, 7.33], [-1.8, -1.04, 10.08], [-1.8, 7.26, 12.96], [-1.82, -1.02, 15.83], [-1.76, 7.35, 18.55], [-2.57, -0.48, 32.73], [-8.56, 1.6, 32.99], [-3.77, 5.74, 32.99], [-8.86, 3.14, 30.6], [-7.06, 1.07, 30.6], [-2.56, 6.78, 30.6], [-2.56, -0.48, 28.25], [-8.55, 1.59, 28.25], [-3.76, 5.74, 28.25], [-8.84, 3.14, 25.91], [-7.05, 1.07, 25.88], [-2.56, 6.79, 25.93], [-2.57, -0.48, 23.3], [-8.57, 1.6, 23.53], [-3.8, 5.8, 23.66], [-7.17, -6.21, 21.09], [-7.09, 1.06, 21.09], [-2.68, 6.77, 21.23], [-6.16, 3.67, 32.73], [-3.16, 2.63, 32.99], [-5.56, 0.56, 32.99], [-3.46, 4.18, 30.6], [-1.66, 2.11, 30.6], [-4.36, 1.59, 30.6], [-6.16, 3.67, 28.25], [-3.16, 2.63, 28.25], [-5.56, 0.55, 28.25], [-3.46, 4.18, 25.93], [-1.66, 2.1, 25.94], [-4.37, 1.58, 25.92], [-6.16, 3.63, 23.44], [-3.15, 2.56, 23.65], [-5.54, 0.55, 23.5], [-3.41, 4.2, 21.48], [-1.59, 2.3, 21.27], [-4.27, 1.64, 21.12], [-7.96, -1.52, 32.73], [-4.96, -2.55, 32.99], [-7.36, -4.63, 32.99], [-5.26, -1.01, 30.6], [-5.26, 6.26, 30.6], [-6.16, -3.6, 30.6], [-7.95, -1.52, 28.25], [-4.96, -2.56, 28.25], [-7.36, -4.64, 28.25], [-5.27, -1.0, 25.89], [-5.27, 6.27, 25.94], [-6.16, -3.6, 25.9], [-7.95, -1.49, 23.49], [-4.93, -2.53, 23.57], [-7.36, -4.67, 23.59], [-5.17, -0.99, 21.06], [-5.31, 6.02, 21.22], [-6.15, -3.6, 21.29]], "relaxed_positions_A": [[-3.59, -2.09, 7.33], [-5.39, -1.04, 10.08], [-3.59, -2.08, 12.96], [-5.43, -1.07, 15.72], [-3.63, -2.1, 18.44], [-5.39, 1.02, 7.33], [-7.19, 2.07, 10.08], [-5.39, 1.04, 12.96], [-7.18, 2.12, 15.7], [-5.42, 0.96, 18.38], [-1.8, 1.02, 7.33], [-3.59, 2.07, 10.08], [-1.8, 1.04, 12.96], [-3.56, 2.06, 15.71], [-1.83, 0.98, 18.59], [-3.59, 4.14, 7.33], [-5.39, 5.19, 10.08], [-3.59, 4.15, 12.96], [-5.39, 5.17, 15.76], [-3.59, 4.14, 18.49], [-7.19, 4.14, 7.33], [-7.19, -4.15, 10.08], [-7.19, 4.15, 12.96], [-7.17, -4.14, 15.88], [-7.12, 4.11, 18.76], [-7.19, -2.09, 7.33], [-1.8, 5.19, 10.08], [-7.19, -2.08, 12.96], [-1.77, 5.18, 15.79], [-7.27, -2.04, 18.83], [-1.8, 7.25, 7.33], [-1.8, -1.04, 10.08], [-1.8, 7.26, 12.96], [-1.81, -1.03, 15.73], [-1.76, 7.34, 18.43], [-2.56, -0.48, 32.66], [-8.55, 1.6, 32.92], [-3.76, 5.75, 32.92], [-8.85, 3.15, 30.53], [-7.05, 1.08, 30.52], [-2.56, 6.78, 30.53], [-2.56, -0.48, 28.18], [-8.55, 1.59, 28.18], [-3.76, 5.74, 28.18], [-8.84, 3.15, 25.83], [-7.05, 1.08, 25.79], [-2.55, 6.79, 25.84], [-2.57, -0.48, 23.12], [-8.55, 1.62, 23.44], [-3.8, 5.8, 23.56], [-7.16, -6.21, 20.97], [-7.07, 1.07, 20.94], [-2.62, 6.75, 21.12], [-6.16, 3.67, 32.66], [-3.16, 2.64, 32.92], [-5.56, 0.56, 32.92], [-3.46, 4.19, 30.53], [-1.66, 2.11, 30.52], [-4.36, 1.59, 30.53], [-6.15, 3.67, 28.18], [-3.16, 2.63, 28.18], [-5.56, 0.56, 28.18], [-3.46, 4.19, 25.84], [-1.66, 2.1, 25.85], [-4.37, 1.58, 25.83], [-6.15, 3.65, 23.31], [-3.14, 2.56, 23.55], [-5.55, 0.55, 23.39], [-3.42, 4.19, 21.34], [-1.6, 2.29, 21.14], [-4.29, 1.64, 21.0], [-7.95, -1.51, 32.66], [-4.96, -2.55, 32.92], [-7.36, -4.63, 32.92], [-5.26, -1.0, 30.53], [-5.26, 6.26, 30.52], [-6.16, -3.6, 30.53], [-7.95, -1.52, 28.18], [-4.96, -2.56, 28.18], [-7.35, -4.63, 28.18], [-5.27, -0.99, 25.81], [-5.26, 6.28, 25.86], [-6.15, -3.59, 25.81], [-7.95, -1.5, 23.36], [-4.93, -2.52, 23.47], [-7.36, -4.67, 23.48], [-5.16, -0.98, 20.92], [-5.29, 6.08, 21.08], [-6.13, -3.59, 21.17]], "largest_force_eV_per_A": 0.033}, "run_times": ["structure search with the learned potential PET-MAD and D3 (89 atoms): 88 s on 16 vCPUs (Intel Xeon).", "r²SCAN+rVV10 relaxation of a slab in our DFT code, 5 runs (35 to 89 atoms): 47 to 317 s each on 16 vCPUs (AMD EPYC, Intel Xeon).", "r²SCAN+rVV10 single point of a slab in our DFT code, 5 runs (35 to 89 atoms): 77 to 430 s each on 16 vCPUs (Intel Xeon)."]}